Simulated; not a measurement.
{"formula": "Be2Ge2As3P", "space_group": "C2", "property": "point defect", "of": {"defect": "As vacancy", "site": ["As", "2a", 0, 0.7696, 0]}, "method": {"name": "r²SCAN supercell at one k-point, searched from several starting structures in PBEsol, corrected for its size, and set against HSE06's band edges", "program": "VASP 6.6.1, with our DFT code for the band edges and the permittivity, and pydefect 0.10.1 for the correction", "known_error": "Seven anion vacancies' levels were 0.6 eV from measured ones on average; formation energies were 0.5 eV off for Schottky and Frenkel pairs, nearly all in halides, and a like calculation of neutral oxygen vacancies was 0.8 eV off."}, "values": {"host_band_gap_eV": 1.33, "stable_charges": [1, 0, -1], "transition_levels": [{"charges": "+1/0", "above_valence_band_eV": 0.47, "below_conduction_band_eV": 0.85}, {"charges": "0/-1", "above_valence_band_eV": 0.81, "below_conduction_band_eV": 0.51}], "formation_energy_with_fermi_level_at_valence_band_top_eV": {"+1": 1.6, "0": 2.08, "-1": 2.89}, "formation_energy_with_fermi_level_in_mid_gap_eV": 2.08, "growth_for_these_energies": {"favours_the_defect": "most", "chemical_potentials_from_elements_at_0_K_eV": {"As": -0.42}, "in_equilibrium_with": ["elemental Ge", "solid BeGeAs₂ from the Materials Project", "solid Be₃P₂ (structure by analogy)"]}, "opposite_growth": {"chemical_potentials_from_elements_at_0_K_eV": {"As": -0.01}, "in_equilibrium_with": ["solid BeGeAs₂ from the Materials Project", "solid GeAs₂ from the Materials Project", "solid BeP₂ from the Materials Project"], "adds_to_formation_energy_eV": 0.4}, "unpaired_electrons": {"+1": 0, "0": 1, "-1": 0}, "capture_of_a_carrier": {"charge_before": -1, "captures": "hole", "zero_phonon_line_eV": 0.81, "relaxation_energy_eV": 0.13, "mean_phonon_energy_meV": 32, "huang_rhys_factor": 4.2, "classical_barrier_to_nonradiative_capture_eV": 0.86, "emission_peak_if_radiative_eV": 0.68, "emission_width_at_300_K_eV": 0.21}}, "structure": {"cell": {"a": 11.984, "b": 5.35, "c": 5.342, "beta": 116.46}, "sites": [["Be", "4c", 0.1216, 0, 0.8631], ["Ge", "4c", 0.1235, 0.4864, 0.379], ["As", "2a", 0, 0.7696, 0], ["As", "4c", 0.2501, 0.2428, 0.2199], ["P", "2b", 0, 0.2189, 0.5]], "relaxed_in": "r²SCAN", "starting_structure": "a calculated one from the Open Quantum Materials Database"}, "ground_state": {"method": "r²SCAN", "program": "our DFT code", "energy_above_hull_meV_per_atom": 3, "magnetic_order": "none"}, "notes_on_the_results": {"notes": ["Charges from +3 to −1 were calculated, in a supercell of 48 atoms whose images lie 10.0 Å apart. There, at one mean-value k-point, away from Γ, VASP relaxed 13 defect structures with PBEsol, and then, with r²SCAN, the best at each charge that the defect held. A relaxation stops, often at its first step in the second functional, once it is predicted to gain under 4 meV more in the first or 8 meV in the second, and that gain is counted. One that runs out of steps may have up to 50 meV left. The size correction (after Kumagai and Oba) uses a static permittivity of 11.7 to 12.0 by axis. Of two sites it is on the one that is lowest at a charge of +3, by 0.03 eV in PBEsol. Its other charges were started only there, and on another site its levels may differ.", "Aligned by the mean electrostatic potential, HSE06's valence-band top lies 0.21 eV below r²SCAN's, and its conduction-band bottom 0.18 eV above r²SCAN's, whose gap is 0.94 eV with the supercell's settings. Unless it is said below, a deep level stays put while those edges move, so its depth changes by that edge's shift.", "At a charge of +1, its 2 nearest Be (at first 2.26 Å away) move about 0.35 Å outwards, and its 2 nearest Ge (at first 2.43 Å away) move about 0.25 Å inwards. At a charge of 0, with one unpaired electron and 62% of the atoms' spin on two Ge and two As, its 2 nearest Be (at first 2.26 Å away) move about 0.35 Å outwards, and its 2 nearest Ge (at first 2.43 Å away) move about 0.3 Å inwards. At a charge of −1, its 2 nearest Be (at first 2.26 Å away) move about 0.25 Å outwards, and its 2 nearest Ge (at first 2.43 Å away) move about 0.35 Å inwards.", "These energies put the crystal 3 meV per atom above its competing phases of other formulas, which is within the functional's error, so it is taken as level with them, which narrows the chemical potentials' range or fixes them.", "At a charge of −1 the defect can capture a hole from the valence-band top, which frees 0.81 eV. The atoms then move, by 2.3 amu^½ Å in mass-weighted distance, and give 0.13 eV to phonons, so the emission peaks at 0.68 eV. By the forces that set off that motion, the phonons' mean energy is 32 meV, and so the Huang–Rhys factor is 4.2. That makes the band 0.15 eV wide at half its height in the cold, and 0.21 eV at 300 K. The two states' parabolas cross 0.86 eV up, which is the classical barrier to capture without light. Any error in HSE06's gap passes into these energies. Stiff modes rule the phonons' mean energy, so the Huang–Rhys factor is a lower bound. In our tests in GaN, this method's emission peaks were 0.15 to 0.9 eV too low.", "The remaining notes are on the crystal's structure and ground state.", "At its size, the gap in r²SCAN is typically 20 to 40% too narrow, by our tests, and can be under half the real one."]}, "run_times": {"this_property": ["Our DFT code, r²SCAN single point (8 atoms, 60 k-points): 11 s on 4 vCPUs (AMD EPYC).", "Our DFT code, HSE06 single point with band energies (8 atoms, 5×5×5 k-mesh, bands at 3 k-points): 99 s on 16 vCPUs (AMD EPYC).", "Our DFT code, r²SCAN single point with band energies (8 atoms, 135 k-points, bands at 4 k-points): 16 s on 4 vCPUs (AMD EPYC).", "Our DFT code, r²SCAN DFPT Γ-point phonons, permittivity and Born charges with their ground state (8 atoms, 128 k-points, 432-point k-mesh for the density and further k-points of its own for the field's response): 1.8 min on 16 vCPUs (AMD EPYC).", "pydefect, finite-size charge corrections, 13 runs: 2 to 5 s each on 4 vCPUs (AMD EPYC), summing to 35 s.", "Its runs, timed or not, include those on the perfect crystal, and any on an element, but not those behind its hull of competing phases."]}}